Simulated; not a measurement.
{"formula": "FeNi3", "space_group": "I4/mmm", "property": "dilute substitutional solute", "of": {"solute": "Mn"}, "method": {"name": "r²SCAN supercell, relaxed in a fixed cell and corrected for its strain", "program": "dft", "known_error": "In pure non-magnetic metals, plain r²SCAN missed 22 measured heats of solution by 0.13 eV on average and up to 0.5, 32 changes of volume by 0.6 Å³ and up to 3.8, with transition metals' the worst, and 18 bindings with a vacancy by 0.07 eV and up to 0.2, and all three heats at saturation were 0.3 to 0.7 eV too high; no compound was checked; no magnet was checked in this functional."}, "notes": ["One atom of Mn took the place of one of Fe or Ni in a ferromagnetic supercell of 64 atoms that repeats every 9.9 Å, and the atoms were relaxed in the fixed cell. Each of three unlike sites was calculated.", "An element's sites are numbered in the order in which the structure lists them.", "The remaining notes are on the crystal's structure and ground state.", "r²SCAN puts the magnetic metals Cr, Fe and Co too low in energy beside many of their compounds, so one that has been made can seem unstable, most of all where that element is among its competing phases.", "r²SCAN can give a metal moments that are too large, or that the real one lacks, and can choose the wrong order."], "values": {"replaces": "Fe", "heat_of_solution_from_its_element_eV": -0.46, "chemical_potential_of_the_replaced_atom_for_that_heat_from_its_element_eV": -0.24, "heat_of_solution_at_saturation_eV": 0.77, "change_of_volume_Å3_per_solute_atom": 1.4, "solute_moment_μB": 3.5}, "structure": {"cell": {"a": 3.514, "c": 7.02}, "sites": [["Fe", "2a", 0, 0, 0], ["Ni", "2b", 0, 0, 0.5], ["Ni", "4d", 0, 0.5, 0.25]], "relaxed_in": "r²SCAN", "starting_structure": "a calculated one from the Materials Project"}, "ground_state": {"method": "r²SCAN", "program": "dft", "energy_above_hull_meV_per_atom": 32, "magnetic_order": "ferromagnetic"}, "notes_on_the_results": {"notes": ["Its heat of solution on Fe is −0.46 eV, counted from antiferromagnetic δ-Mn (space group Im-3m, lower in r²SCAN than its usual form), so dissolving it gives off heat. That is for the growth of the host that favours the solute most, with a chemical potential, counted from the element at 0 K, of −0.24 eV for Fe, in equilibrium with solid Fe₃Ni₇ from Alexandria and solid FeNi₅ from Alexandria. The heat would be −0.20 eV on Ni1 and 0.00 eV on Ni2, in the growth that favours each. At saturation the heat on Fe is 0.77 eV, with chemical potentials, counted from the elements at 0 K, of −1.23 eV for Mn and −0.24 eV for Fe, in equilibrium with solid Fe₃Ni₇ from Alexandria, solid FeNi₅ from Alexandria and solid MnFe₄Ni₁₅ from Alexandria. That heat depends on how stable solid Fe₃Ni₇, solid FeNi₅ and solid MnFe₄Ni₁₅ really are, for which only a predicted structure was used. The higher the heat at saturation, the less dissolves.", "With the Mn on Fe, relaxing moves the nearest atoms: 12 Ni by 0.02 Å outwards. The Mn stays on the site, and as nearest neighbours has 12 Ni at 2.50 Å. By the cell's stress and the host's bulk modulus, each atom of Mn would swell the crystal by 1.4 Å³, or 13% of a mean atom's volume. The Mn has a moment of 3.50 μB, along the host's. It changes the crystal's net moment by +0.46 μB.", "On Ni1 the Mn would change the volume by +3.6 Å³, has a moment of 3.53 μB along the host's, and has 8 Ni at 2.49 Å and 4 Fe at 2.57 Å. On Ni2 it would change the volume by +3.5 Å³, has a moment of 3.46 μB along the host's, and has 8 Ni at 2.49 Å and 4 Fe at 2.57 Å.", "No site between the atoms was calculated. Each cell was relaxed again after the Mn had been pushed 0.3 Å off its place, so that no symmetry could hold it. That gained no more than 0.02 eV. A lower form may still have been missed. Zero-point motion and the entropy of vibrations are left out.", "The remaining notes are on the crystal's structure and ground state.", "The crystal lies 32 meV per atom above another structure of this formula, a measured one (COD 9013941) in space group Pm-3m."]}, "run_times": {"this_property": ["Choice of a supercell: 4 s on 16 vCPUs (Intel Xeon).", "r²SCAN single point, 12 runs (spin-polarised): from 26 s (4 atoms, 3,072 k-points) to 4.6 min (64 atoms, 192 k-points) on 16 vCPUs, summing to 18 min.", "r²SCAN relaxation in a fixed cell, 11 runs (64 atoms, 3×3×3 k-mesh, spin-polarised): from 45 s (4 steps) to 11 min (5 steps) on 16 vCPUs, summing to 36 min.", "Together these used 14 vCPU-hours.", "Its runs, timed or not, include those on the perfect crystal, but not any shared ones behind its elements' energies and its competing phases."]}}